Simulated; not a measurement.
{"formula": "CaMgAuIn", "space_group": "C2/m", "property": "optical response and colour of a metal", "method": {"name": "r²SCAN", "program": "dft", "known_error": "In our tests on 21 metals, its reflectance near 633 nm missed the measured one by 4 percentage points in the median, but by 19 to 28 in copper, TiN and AuAl₂, and in an earlier test by 38 in VN."}, "notes": ["The spectrum is that of independent particles, without local fields or spin–orbit coupling. The free electrons' damping isn't calculated, but taken as 0.1 eV. The transitions between bands are smeared by 0.1 eV, and their lifetimes, which would smooth peaks and dips, are left out.", "A reflectance is a flat surface's at normal incidence, and the colour is that of its mirror reflection in daylight. They and ε are means over polarisations. The film is free-standing and has that mean ε, and the sunlight is AM1.5G. The sphere is far smaller than the wavelength, and a value for a range is a mean over photon energy. The dip is the lowest clear local minimum from 390 to 750 nm, and its place is only rough.", "r²SCAN puts the filled d bands of Au too high, so any transitions from them begin too low, in a true metal by some tenths of an eV.", "The lowest plasmon is taken as the first energy at which ε₁ rises through zero with an ε₂ under 2, or under 5 if that zero is sharp. The strongest peak of energy loss can lie far higher. Over 8 eV ε₁ often grazes zero, so the plasmon can be many eV wide, and another zero could have counted. Its energy hasn't been tested against measurement."], "values": {"unscreened_plasma_energy_of_free_electrons_eV": 4.29, "least_unscreened_plasma_energy_over_polarisations_eV": 3.84, "polarisation_of_plasmon_and_onset": "in the direction in which the crystal conducts best", "lowest_plasmon_eV": 10.48, "interband_onset_eV": null, "reflectance_percent": {"450 nm": 63, "550 nm": 59, "633 nm": 57, "650 nm": 57}, "permittivity_at_633_nm": {"ε1": -3.1, "ε2": 20}, "dip_in_reflectance": {"wavelength_nm": 660, "reflectance_percent": 57}, "interband_ε2": {"0.5 eV": 62, "0.75 eV": 43, "1 eV": 37, "1.25 eV": 25, "1.5 eV": 22, "2 eV": 20, "3 eV": 11, "5 eV": 3.6}, "plasmonic_quality_−ε1/ε2_at_633_nm": 0.16, "colour_CIELAB": {"L*": 81, "a*": 0, "b*": -3, "C*": 3}, "sunlight_absorbed_by_an_opaque_piece_percent": 36, "daylight_through_a_10_nm_film_percent": 22, "width_of_hyperbolic_range_eV": 0.0, "absorption_of_a_small_sphere_in_water_um2_per_um3": {"400 to 700 nm": 16, "700 to 1350 nm": 5.4}, "mean_interband_ε2_from_800_to_2500_nm": 35}, "structure": {"cell": {"a": 10.522, "b": 4.524, "c": 7.994, "beta": 91.19}, "sites": [["Ca", "4i", 0.0629, 0, 0.2552], ["Mg", "4i", 0.3455, 0, 0.0586], ["Au", "4i", 0.2251, 0, 0.7545], ["In", "4i", 0.3578, 0, 0.4451]], "relaxed_in": "r²SCAN", "starting_structure": "a calculated one from the Open Quantum Materials Database"}, "ground_state": {"method": "r²SCAN", "program": "dft", "energy_above_hull_meV_per_atom": 40, "magnetic_order": "none"}, "notes_on_the_results": {"notes": ["The free electrons' plasma energy is 4.29 eV (4.7 at 8° from c, 4.3 along b and 3.8 nearly perpendicular to the bc plane). The plasmon is given for light polarised in the direction in which the crystal conducts best. With the transitions between bands, the lowest plasmon lies at 10.48 eV, where that polarisation's ε₁ rises through zero and ε₂, with the free electrons' part, is 0.76.", "Up to 8 eV, the mean ε₂ of the transitions between bands has a local peak of 3.9 at 5.3 eV. For light polarised in the direction in which the crystal conducts best, the ε₂ of the transitions between bands is already over 1 at 0.3 eV, the lowest energy that is looked at, so no onset is given. A clear window, in which it stays under 1 just above the plasmon, is looked for only where the plasmon lies under 5 eV.", "At 633 nm, by axis, ε is −9.0 + 19i at 38° from a, −1.6 + 16i at 39° from c and 1.3 + 24i along b. Depending on the polarisation, the reflectance runs from 52 to 64%, a contrast of 12 points.", "Between 0.5 and 5 eV, a small sphere of it in water absorbs with its most prominent peak at 4.60 eV, where its cross-section for each volume is 137 μm² per μm³ and ε is −3.1 + 3.3i for the polarisation that absorbs most. The sphere's plasmon needs ε₁ near −3.5 and a small ε₂.", "From 1.68 eV to 2.02 eV, ε₁ is negative for one polarisation and positive for another, and that is the widest of several such stretches. But to count as hyperbolic it has to be larger in size than ε₂ in both, and no such range is 0.05 eV wide. Within that stretch it comes nearest at 1.84 eV, where ε is −9.6 + 21i at 32° from a and 2.0 + 22i along b."]}, "run_times": {"this_property": ["r²SCAN single point with independent-particle optics (8 atoms, 320 k-points, 80-point k-mesh for the optics, 117 bands, k·p interpolation between the k-points): 72 s on 4 vCPUs (AMD EPYC)."]}}